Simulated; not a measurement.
{"formula": "AlP3O9", "space_group": "Cc", "property": "orbital make-up of the electronic states", "method": {"name": "r²SCAN, with Löwdin's projections of the states", "program": "our DFT code", "known_error": "In our tests on 61 crystals, our DFT code and VASP agreed within 0.05 eV on a centre and 1 point on a share nine times in ten, but another choice of orbitals often changes a share by 10 to 60% of itself, and typically moves a centre by 0.1 eV, or by 0.3 for an early metal's d and 0.7 for a metal's p."}, "notes": ["Our DFT code projects the states on free atoms' orbitals, made orthogonal by Löwdin's method, and our own script averages over energy, so counts and shares are approximate.", "A shell's centre is the mean energy of the middle 80% of its filled states, over all its element's atoms, and its marks are the means around their 10% and 90% points. Its count includes its share of the bonds, so a formally empty shell has one too.", "Energies are from the valence-band top, and states are counted down to −12 eV. A shell may have gaps between its marks, so its centre is a mean and needn't be a level. Weight in a distant band can pull a mark far out, and the centre too.", "The shares of the highest filled and the lowest empty state are means over any states that are degenerate with them. Those within 0.3 eV can differ, since a flatter band nearby can outweigh that state.", "The remaining notes are on the crystal's structure and ground state.", "The gap in r²SCAN is typically 20 to 30% too narrow, by our tests."], "caution": "Some of these results are doubtful; see the notes after them.", "values": {"filled_shells": {"Al 3p": {"electrons_per_atom": 0.8, "centre_eV": -5.45, "lower_mark_eV": -7.1, "upper_mark_eV": -2.7}, "P 3p": {"electrons_per_atom": 1.1, "centre_eV": -5.93, "lower_mark_eV": -10.2, "upper_mark_eV": -1.9}, "O 2p": {"electrons_per_atom": 5.1, "centre_eV": -3.01, "lower_mark_eV": -7.7, "upper_mark_eV": -0.5}}, "shares_within_0.3_eV_of_the_valence_band_top_percent": {"O 2p": 97, "P 3p": 1, "the rest": 2}, "shares_within_0.3_eV_of_the_conduction_band_bottom_percent": {"O 2p": 6, "Al 3p": 3, "P 3p": 2, "the rest": 89}, "shares_of_the_highest_filled_state_percent": {"O 2p": 97, "P 3p": 1, "the rest": 2}, "shares_of_the_lowest_empty_state_percent": {"O 2p": 5, "P 3p": 1, "the rest": 94}}, "structure": {"cell": {"a": 12.892, "b": 18.735, "c": 9.248, "beta": 126.73}, "sites": [["Al", "4a", 0, 0.0795, 0], ["Al", "4a", 0.0022, 0.4117, 0.004], ["Al", "4a", 0.4812, 0.2552, 0.9687], ["P", "4a", 0.1234, 0.196, 0.3023], ["P", "4a", 0.1254, 0.1359, 0.8094], ["P", "4a", 0.1415, 0.4723, 0.8372], ["P", "4a", 0.2259, 0.3509, 0.7123], ["P", "4a", 0.2511, 0.318, 0.2539], ["P", "4a", 0.2647, 0.0157, 0.7721], ["P", "4a", 0.3521, 0.1371, 0.6578], ["P", "4a", 0.3562, 0.1988, 0.1568], ["P", "4a", 0.3694, 0.4686, 0.6824], ["O", "4a", 0.0119, 0.2121, 0.3057], ["O", "4a", 0.0243, 0.1094, 0.8266], ["O", "4a", 0.045, 0.4638, 0.8745], ["O", "4a", 0.0826, 0.171, 0.6379], ["O", "4a", 0.0917, 0.162, 0.1346], ["O", "4a", 0.1198, 0.4694, 0.2133], ["O", "4a", 0.1276, 0.3034, 0.5641], ["O", "4a", 0.1321, 0.3438, 0.0798], ["O", "4a", 0.1523, 0.0234, 0.1179], ["O", "4a", 0.1517, 0.3984, 0.7646], ["O", "4a", 0.213, 0.264, 0.3488], ["O", "4a", 0.2174, 0.1454, 0.467], ["O", "4a", 0.2179, 0.1889, 0.9703], ["O", "4a", 0.2223, 0.0728, 0.8537], ["O", "4a", 0.2699, 0.4048, 0.6249], ["O", "4a", 0.2819, 0.4764, 0.0237], ["O", "4a", 0.3321, 0.0593, 0.7029], ["O", "4a", 0.3347, 0.2731, 0.2146], ["O", "4a", 0.3406, 0.3182, 0.8782], ["O", "4a", 0.3416, 0.3714, 0.3898], ["O", "4a", 0.3652, 0.1879, 0.7912], ["O", "4a", 0.3684, 0.0256, 0.4318], ["O", "4a", 0.383, 0.1433, 0.2895], ["O", "4a", 0.4063, 0.4992, 0.8558], ["O", "4a", 0.4558, 0.2111, 0.1267], ["O", "4a", 0.4583, 0.1373, 0.6376], ["O", "4a", 0.4784, 0.4473, 0.6771]], "relaxed_in": "r²SCAN", "starting_structure": "a measured one from the Crystallography Open Database"}, "ground_state": {"method": "r²SCAN", "program": "our DFT code", "energy_above_hull_meV_per_atom": 0, "magnetic_order": "none"}, "notes_on_the_results": {"notes": ["What a shell has below the lowest energy that is counted, as in the 2s bands of N, O and F, is left out, so its count can be short. That limit may run through a band here, so the marks and centres of P 3p may depend on it.", "The rest of the states lies in shells that aren't named, such as most elements' outer s, or in no orbital, as between the atoms. At the conduction-band bottom it is so large that the named shells are a poor description."]}, "run_times": {"this_property": ["Our DFT code, r²SCAN single point with density of states (78 atoms, 3×3×3 k-mesh, 7×7×7 k-mesh for the density of states): 15 min on 16 vCPUs (AMD EPYC)."]}}